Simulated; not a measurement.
{"formula": "La2Fe2O3S2", "space_group": "I4/mmm", "property": "lattice thermal conductivity", "of": {"temperature_K": 600}, "method": {"name": "the phonons' Boltzmann equation with three-phonon, four-phonon and isotope scattering but none by spins, and wave-like tunnelling between branches, on forces from r²SCAN", "program": "The DFT code, phono3py 4.13 and FourPhonon 1.3, with our own scripts for the force constants", "known_error": "In our tests near 300 K, some in PBEsol, crystals that were too anharmonic for this method or had imaginary modes came out at 0.3 to 4 times the measured value."}, "notes": ["The crystal is taken as perfectly ordered, and any mixing of its elements on one kind of site, as in a solid solution, would usually lower the conductivity, and greatly if their masses differ widely.", "Wavevectors q are in the reciprocal axes of the conventional cell.", "The remaining notes are on the crystal's structure and ground state.", "r²SCAN can choose the wrong magnetic order, or give one to a crystal that really has none.", "r²SCAN puts the magnetic metals Cr, Fe and Co too low in energy beside many of their compounds, so this crystal's energy above the hull may be too high."], "caution": "Some of these results are doubtful; see the notes after them.", "values": {"conductivity_W_per_m_K": null}, "structure": {"cell": {"a": 4.027, "c": 18.016}, "sites": [["La", "4e", 0, 0, 0.1809], ["Fe", "4c", 0, 0.5, 0], ["O", "2a", 0, 0, 0], ["O", "4d", 0, 0.5, 0.25], ["S", "4e", 0, 0, 0.408]], "relaxed_in": "r²SCAN", "starting_structure": "a calculated one from the Open Quantum Materials Database"}, "ground_state": {"method": "r²SCAN", "program": "dft", "energy_above_hull_meV_per_atom": 30, "magnetic_order": "antiferromagnetic"}, "notes_on_the_results": {"notes": ["The conductivity isn't settled, since at 600 K the calculated widths of its phonons are on average 11.5% of their frequencies, and we trust this perturbation theory only up to 8%. Without four-phonon scattering, whose calculated rates are unsure once they are so high, the mean width would be 7.4%. The fitted force constants give no imaginary phonon.", "The solution itself came to 1.93 W/(m K), as a mean over directions. That and the figures below may be far off, and count as no values. In our tests, crystals that were too anharmonic mostly came out at 0.4 to 0.9 times their measured conductivities, but CuI at 4 times. The force constants were fitted to the forces in 22 randomly displaced supercells, with Born charges found by perturbation theory with PBEsol+U, on the crystal as relaxed in that, with a U of 3.5 eV on Fe.", "By direction, the solution came to 2.48 W/(m K) in the plane of a and b, and 0.82 along c.", "The forces are those of the antiferromagnetic state that was calculated, at 0 K. Its spins then have less symmetry than the crystal, so the fit averages the force constants over their domains, and misses the harmonic forces by 5.4%. Heat that the spins carry is left out, and so is their scattering of phonons. That scattering would lower the lattice's part, above all where the spins are disordered. In our test at 300 K, MnF₂, MnO and MnTe, and NiO and Fe₂O₃ with a U, came out at 0.7 to 1.4 times their measured conductivities, but Cr₂O₃ at 3.4 times.", "The heat capacity is 2.47 MJ/(m³ K). In displacements as large as classical thermal motion's, the cubic forces are 24% of the harmonic ones. The strongest bonds set that figure, which says little of a loosely held atom. Over all the modes, most of which carry little heat, the phonons' widths are on average 11.5% of their frequencies, and would be 7.4% without four-phonon scattering. Four-phonon collisions make 23% of the scattering of those that carry the heat.", "Half of the heat is carried by phonons below 86 cm⁻¹, and nine tenths below 381, in a spectrum that reaches 541. Half is carried by free paths of over 2.4 nm, in modes that hold 3.9% of the heat capacity. Half is carried by phonons that are faster than 2.8 km/s, and half by those that live longer than 1.0 ps. These medians follow whichever modes still carry the heat, so more scattering can raise them. Those figures are of the mean over directions. In the worst one, half of the heat is carried by modes that hold 0.10% of the heat capacity, and the carriers' velocities have a median component that way of 1.8 km/s, and their lifetimes a median of 8.0 ps. In the best, those are 2.9%, 2.3 km/s and 0.76 ps.", "By frequency, in steps of 50 cm⁻¹ from zero, the shares of the heat are 34, 20, 9, 5, 2, 1, 10, 11 and 4%, with 3% above 450. By branch, counted from the lowest at each wavevector, the first 6 carry 16, 19, 16, 2, 2 and 2%, and the other 21 together 43%.", "These are the 8 modes with the largest shares of the heat on this mesh of 1,014 wavevectors, each with its number of equivalent wavevectors, its frequency, speed and lifetime, and their joint share: branch 2 at q = (1/13, 0, 0), ×4, 22 cm⁻¹, 3.4 km/s, 39 ps, 5.8%; branch 3 at q = (1/13, 0, 0), ×4, 37 cm⁻¹, 5.5 km/s, 9.4 ps, 3.7%; branch 1 at q = (1/13, 0, 1/3), ×8, 23 cm⁻¹, 2.6 km/s, 24 ps, 3.5%; branch 3 at q = (0, 0, 1/3), ×2, 26 cm⁻¹, 4.0 km/s, 29 ps, 3.0%; branch 3 at q = (1/13, 0, 1/3), ×8, 44 cm⁻¹, 4.7 km/s, 5.0 ps, 2.4%; branch 2 at q = (1/13, 0, 1/3), ×8, 27 cm⁻¹, 3.0 km/s, 11 ps, 2.2%; branch 1 at q = (1/13, 1/13, 1/3), ×8, 29 cm⁻¹, 2.5 km/s, 15 ps, 1.9%; branch 3 at q = (1/13, 1/13, 0), ×4, 52 cm⁻¹, 5.1 km/s, 3.4 ps, 1.0%. The modes nearest Γ also stand for the longer waves that the mesh misses, so their shares, and those of the lowest frequencies, depend on the mesh. The four-phonon rates are sampled at random, so the lifetime and share of a mode that is scattered mostly that way can be far off.", "It would be 36% higher without four-phonon scattering, the same with one isotope of each element, and 1% lower by relaxation times, which treat every collision as resisting the flow. Tunnelling between modes gives 17% of it, or 0.33 W/(m K), which is left out of the shares of the heat above. Our own correction for the longest sound waves, which phono3py's mesh samples poorly, gives 8% of the conductivity. In grains of 100 nm, whose walls scatter every phonon, it is 1.71 W/(m K), or 89% as much. Of the heat in those grains, tunnelling aside, half is carried below 111 cm⁻¹ and nine tenths below 392, and the lowest three branches carry 44%. With the bulk crystal's tunnelling, the conductivity within such a grain is 2.24 W/(m K) along a, 2.24 along b and 0.65 along c. Tunnelling isn't calculated again for the mean values without four-phonon scattering, with one isotope of each element and in grains, but is held at 0.33 W/(m K).", "By the fitted force constants, the lowest optical mode at Γ is 67 cm⁻¹, moving the atoms mostly perpendicular to c, with 53% of its kinetic energy on Fe and 34% on La; and the lowest mode of the waves that double the cell, at the zone-boundary point q = (0, 0, 1), is 41 cm⁻¹, moving the atoms mostly perpendicular to c, with 89% of its kinetic energy on La.", "At 600 K its phonons are strongly damped. Heat then also shifts their frequencies, which is left out, and can change the value by a third or more.", "A separate calculation of its harmonic spectrum, by frozen waves, found no imaginary mode at its own wavevectors.", "The remaining notes are on the crystal's structure and ground state.", "Without a U, the gap in r²SCAN of a compound with moments on an open d shell can be several times too narrow."]}, "run_times": {"this_property": ["Drawing of randomly displaced supercells: 2 s on 4 vCPUs (AMD EPYC).", "r²SCAN single point, 26 runs (spin-polarised): from 74 s (108 atoms, 4 k-points) to 8.2 min (180 atoms, 4 k-points) on 16 vCPUs, summing to 87 min.", "PBEsol+U single point, 2 runs (36 atoms, 18 k-points, spin-polarised): 22 to 30 s each on 4 vCPUs (AMD EPYC).", "PBEsol+U single point (36 atoms, 75 k-points, spin-polarised): 29 s on 16 vCPUs (AMD EPYC).", "PBEsol+U search for the lowest filling of the orbitals (36 atoms, 9 k-points, spin-polarised, light settings): 2.4 min on 4 vCPUs (AMD EPYC).", "PBEsol+U relaxation (36 atoms, 18 k-points, spin-polarised, 6 steps): 28 s on 16 vCPUs (AMD EPYC).", "PBEsol+U single point with band energies, 3 runs (36 atoms, 75 k-points, spin-polarised): from 33 s (bands at 10 k-points) to 71 s (bands at 60 k-points) on 16 vCPUs (AMD EPYC), summing to 2.6 min.", "PBEsol+U DFPT permittivity and Born charges with their ground state (36 atoms, 32 k-points, 128-point k-mesh for the field's response in a reduced basis, spin-polarised): 9.4 min on 32 vCPUs (AMD EPYC).", "phono3py and FourPhonon, phonon Boltzmann transport with three-phonon scattering and randomly sampled four-phonon processes, after a fit of force constants to given forces (9 atoms, 1,014 three-phonon q-points): 4.7 min on 16 vCPUs (AMD EPYC).", "Together these used 31 vCPU-hours."]}}